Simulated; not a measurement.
{"formula": "C14H13N3O8", "space_group": "P-1", "property": "orbital make-up of the electronic states", "method": {"name": "r²SCAN+rVV10, with Löwdin's projections of the states", "program": "our DFT code", "known_error": "In our tests on 61 crystals, our DFT code and VASP agreed within 0.05 eV on a centre and 1 point on a share nine times in ten, but another choice of orbitals often changes a share by 10 to 60% of itself, and typically moves a centre by 0.1 eV, or by 0.3 for an early metal's d and 0.7 for a metal's p."}, "notes": ["Our DFT code projects the states on free atoms' orbitals, made orthogonal by Löwdin's method, and our own script averages over energy, so counts and shares are approximate.", "A shell's centre is the mean energy of the middle 80% of its filled states, over all its element's atoms, and its marks are the means around their 10% and 90% points. Its count includes its share of the bonds, so a formally empty shell has one too.", "Energies are from the valence-band top, and states are counted down to −12 eV. A shell may have gaps between its marks, so its centre is a mean and needn't be a level. Weight in a distant band can pull a mark far out, and the centre too.", "The shares of the highest filled and the lowest empty state are means over any states that are degenerate with them. Those within 0.3 eV can differ, since a flatter band nearby can outweigh that state.", "The rest of the states lies in shells that aren't named, such as most elements' outer s, or in no orbital, as between the atoms."], "caution": "Some of these results are doubtful; see the notes after them.", "structure": {"cell": {"a": 6.664, "b": 7.973, "c": 13.224, "alpha": 75.32, "beta": 89.46, "gamma": 78.51}, "sites": [["C", "2i", 0.023, 0.0067, 0.1681], ["C", "2i", 0.04, 0.4523, 0.33], ["C", "2i", 0.0459, 0.0615, 0.7337], ["C", "2i", 0.0398, 0.5446, 0.7682], ["C", "2i", 0.0532, 0.9455, 0.3574], ["C", "2i", 0.057, 0.5245, 0.1426], ["C", "2i", 0.1951, 0.0823, 0.1583], ["C", "2i", 0.219, 0.5178, 0.3356], ["C", "2i", 0.2229, 0.0217, 0.3492], ["C", "2i", 0.2354, 0.5893, 0.1487], ["C", "2i", 0.2679, 0.1489, 0.0556], ["C", "2i", 0.2955, 0.0907, 0.2509], ["C", "2i", 0.3175, 0.5864, 0.2464], ["C", "2i", 0.3232, 0.6542, 0.0474], ["H", "2i", -0.0055, 0.526, 0.0674], ["H", "2i", 0.0027, 0.1108, 0.567], ["H", "2i", 0.058, 0.9985, 0.9011], ["H", "2i", 0.1654, 0.669, 0.5889], ["H", "2i", 0.1849, 0.1409, 0.9868], ["H", "2i", 0.2024, 0.484, 0.4846], ["H", "2i", 0.2349, 0.623, 0.8416], ["H", "2i", 0.3041, 0.0262, 0.4187], ["H", "2i", 0.4022, 0.7708, 0.6388], ["H", "2i", 0.4549, 0.6348, 0.2564], ["H", "2i", 0.4638, 0.6833, 0.5487], ["H", "2i", 0.4386, 0.2631, 0.8878], ["H", "2i", 0.49, 0.2037, 0.1698], ["O", "2i", 0.0451, 0.6126, 0.58], ["O", "2i", 0.2103, 0.6115, 0.7706], ["O", "2i", 0.2447, 0.6473, 0.9645], ["O", "2i", 0.2779, 0.2112, 0.6397], ["O", "2i", 0.3016, 0.5094, 0.431], ["O", "2i", 0.3026, 0.1485, 0.8091], ["O", "2i", 0.3543, 0.765, 0.571], ["O", "2i", 0.4589, 0.1646, 0.2461], ["N", "2i", 0.2185, 0.1459, 0.7261], ["N", "2i", 0.4299, 0.2156, 0.0481], ["N", "2i", 0.4942, 0.7249, 0.046]], "relaxed_in": "r²SCAN+rVV10", "starting_structure": "a measured one from the Crystallography Open Database"}, "values": {"filled_shells": {"C 2p": {"electrons_per_atom": 2.6, "centre_eV": -5.63, "lower_mark_eV": -10.2, "upper_mark_eV": -1.2}, "H 1s": {"electrons_per_atom": 0.5, "centre_eV": -7.31, "lower_mark_eV": -10.9, "upper_mark_eV": -3.8}, "O 2p": {"electrons_per_atom": 4.6, "centre_eV": -4.84, "lower_mark_eV": -9.2, "upper_mark_eV": -1.8}, "N 2p": {"electrons_per_atom": 2.8, "centre_eV": -6.63, "lower_mark_eV": -10.7, "upper_mark_eV": -1.7}}, "shares_within_0.3_eV_of_the_valence_band_top_percent": {"C 2p": 59, "O 2p": 33, "N 2p": 5, "the rest": 2}, "shares_within_0.3_eV_of_the_conduction_band_bottom_percent": {"O 2p": 43, "N 2p": 27, "C 2p": 27, "the rest": 3}, "shares_of_the_highest_filled_state_percent": {"C 2p": 59, "O 2p": 31, "N 2p": 8, "the rest": 2}, "shares_of_the_lowest_empty_state_percent": {"O 2p": 41, "C 2p": 31, "N 2p": 25, "the rest": 3}}, "ground_state": {"method": "r²SCAN+rVV10", "program": "our DFT code", "energy_above_hull_meV_per_atom": 308, "magnetic_order": "none"}, "notes_on_the_results": {"notes": ["What a shell has below the lowest energy that is counted, as in the 2s bands of N, O and F, is left out, so its count can be short. That limit may run through a band here, so the marks and centres of C 2p, H 1s and N 2p may depend on it.", "The remaining notes are on the crystal's structure and ground state.", "Its volume ends 5% smaller than in the measured structure from which it began. The calculation leaves out thermal and zero-point expansion.", "In our tests on crystals of molecules, so narrow a gap in r²SCAN+rVV10 was typically 25 to 40% narrower than HSE06's, which may itself be too narrow."]}, "run_times": {"this_property": ["Our DFT code, r²SCAN+rVV10 single point with density of states (76 atoms, 48 k-points, 360-point k-mesh for the density of states): 5.5 min on 16 vCPUs (Intel Xeon)."]}}